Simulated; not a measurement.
{"formula": "CeHf3O8", "space_group": "P1", "property": "surface energy and band edges", "of": {"face": "(0 0 1)", "terminations": ["O, with O at 0.59 Å and Hf at 1.08 Å beneath it as cut", "O, with O at 0.42 Å and Ce at 1.19 Å beneath it as cut"]}, "method": {"name": "r²SCAN on a slab", "program": "dft"}, "notes": ["The cut parts a slightly buckled plane of atoms, and a face that ends in the whole plane can have very different values.", "The cut breaks 15.0 Hf–O (2.09 to 2.27 Å) and 7.5 Ce–O (2.31 to 2.42 Å) bonds per nm², for the two new faces together.", "The slab's two sides differ, so its energy and stress are their means, and any pair of numbers is in the order of the terminations.", "The slab is bare and stoichiometric. A learned potential (PET-OMat) chose its cut.", "The values leave out spin–orbit coupling.", "The remaining notes are on the crystal's structure and ground state.", "The gap in r²SCAN is typically 20 to 30% too narrow, by our tests.", "With spin–orbit coupling a gap in r²SCAN is usually too narrow, so it needn't be nearer the real one than the gap without."], "caution": "Some of these results are doubtful; see the notes after them.", "structure": {"cell": {"a": 5.154, "b": 5.175, "c": 5.311, "alpha": 91.42, "beta": 90.39, "gamma": 91.58}, "sites": [["Ce", "1a", 0, 0, 0], ["Hf", "1a", 0.0246, 0.5139, 0.4563], ["Hf", "1a", 0.4815, 0.5132, 0.9538], ["Hf", "1a", 0.4838, 0.0194, 0.513], ["O", "1a", 0.2192, 0.2694, 0.705], ["O", "1a", 0.244, 0.7559, 0.74], ["O", "1a", 0.2951, 0.7592, 0.2535], ["O", "1a", 0.2996, 0.2706, 0.2233], ["O", "1a", 0.6626, 0.1782, 0.8456], ["O", "1a", 0.7218, 0.6904, 0.6495], ["O", "1a", 0.8116, 0.6293, 0.1434], ["O", "1a", 0.8166, 0.1615, 0.365]], "relaxed_in": "r²SCAN", "starting_structure": "an ordered model of a disordered alloy, made by putting other elements into a structure from the Materials Project or the Crystallography Open Database and relaxing it with the learned potential PET-OMat", "slab": {"atoms": 36, "thickness_A": 15.9, "surface_cell": {"a": 5.15, "b": 5.18, "gamma": 91.6}}}, "values": {"mean_surface_energy_J_per_m2": null, "ionisation_energy_eV": null, "electron_affinity_eV": null}, "ground_state": {"method": "r²SCAN", "program": "dft", "energy_above_hull_meV_per_atom": 56, "magnetic_order": "none"}, "notes_on_the_results": {"notes": ["As cut, the slab has an electric field inside, from a polar cut or from charge that passes between its sides, and it wasn't relaxed. Another termination of this face needn't have one. Such a field tilts a slab's levels, and makes its energy depend on its thickness. So its figures are unreliable, and none is given as a value."], "on_the_method": {"known_error": "None applies, since it gives no value."}}, "run_times": {"this_property": ["The learned potential PET-OMat, first guess at the structure, which DFT may not use (12 atoms): 11 s on 4 vCPUs (AMD EPYC).", "The learned potential PET-OMat, screening and relaxations of candidate slabs, 6 runs (at most 128 atoms): from 94 s (1 face) to 5.2 min (12 faces) on 16 vCPUs, summing to 15 min.", "r²SCAN single point, 18 runs: from 18 s (24 atoms, 48 k-points) to 75 min (72 atoms, 64 k-points, cell with vacuum) on 16 vCPUs, summing to 6.7 h.", "r²SCAN single point, 6 runs (12 atoms): from 28 s to 36 s (both of those: 80 k-points) on 4 vCPUs, summing to 3.2 min.", "r²SCAN single point (144 atoms, 40 k-points, cell with vacuum): 2.8 h on 32 vCPUs (AMD EPYC).", "r²SCAN single point (12 atoms, 1,408 k-points): 17 s on one H100 GPU.", "r²SCAN single point with band energies, 2 runs (12 atoms, bands at 1 k-point): 28 s (48 k-points) and 35 s (72 k-points) on 4 vCPUs (AMD EPYC).", "HSE06 single point with band energies (12 atoms, 72 k-points, bands at 3 k-points): 1.7 min on 16 vCPUs (AMD EPYC).", "Together these used 201 vCPU-hours and 17 s of an H100.", "These runs were for 7 cuts of its faces together."]}}